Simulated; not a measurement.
{"material": "amorphous La₀.₉Sc₀.₁O₁.₀₉N₀.₂₇ on 4H-SiC", "family": "amorphous insulators on GaN and silicon carbide", "design": {"channel": "4H-SiC", "host": "La", "guest": "Sc", "share": 0.1, "nitrogen": 0.2}, "what": "one periodic stack of amorphous La₀.₉Sc₀.₁O₁.₀₉N₀.₂₇ and 4H-SiC(0001), with two interfaces", "formula": "La35Sc4C120H24N13O51Si120", "method": "Quenched from the melt with the learned potential PET-MAD, and partly relaxed in r²SCAN with the channel's inner planes held. The barriers use this stack's line-up, HSE06 edges for the channel, and dielectric-dependent PBE0 edges for the vibrating glass. The channel is two mirrored halves, whose backs are capped with hydrogen and face each other across a gap.", "check_against_measurements": {"summary": "Barriers for holes were compared with 18 photoemission values from three groups, mostly of simple oxides on GaN. A change of insulator within one group's values was 0.63 eV off, against 1.03 eV for predicting no change, but among the metal oxides alone it was hardly better than predicting no change. Barriers for electrons failed the same check (1.6 eV off, no better than no change), and oxynitrides, the interface's own dipole and the other properties are unchecked.", "properties": {"barrier for holes": {"bar": "missed, with an error in a change of 0.63 eV, where 0.5 was allowed and predicting no change gives 1.03", "least_change_taken_as_resolved": "0.65 eV"}}, "failed": {"barrier for electrons": "an error in a change of 1.63 eV, against a bar of 0.50 and 1.60 for predicting no change"}}, "known_limit": "Against 12 measured cases on GaN and SiC, ten of this method's conduction edges were within about 0.8 eV, as often high as low. MgO's was about 3 eV too low, and that of an oxide of Al and Ti 1.5 eV too high. So a change in the barrier for electrons between insulators was no better than predicting none.", "caveats": ["By our own rule, a cell is partly crystallised if its cations' strongest Bragg peak is over half a perfect crystal's. Glassy ones have 0.15 to 0.4 of it, and some lie between.", "The hybrid's gaps of these glasses can miss those of real films by about 2 eV either way. Silica's is 9.9 eV against a measured 8.9 (Afanas'ev and Stesmans, 2000), and MgO's barriers on GaN are 2.3 eV for holes and 0.1 for electrons, against a measured 1.2 and 2.8 (Supardan and colleagues, 2019)."], "quench_ps": 13.8, "partly_crystallised": false, "strongest_bragg_peak_of_the_cations": 0.483, "barriers_ev": {"electrons": -0.07, "holes": 0.407}, "r2scan_gap_at_one_k_point_ev": 1.59, "largest_force_left_ev_angstrom": 0.101, "structure_from_learned_potential": {"lattice_angstrom": [[9.228, 5.328, 0.0], [-9.228, 5.328, 0.0], [0.0, 0.0, 48.732]], "sites_fractional": [["Si", 0.997, 0.4977, 0.5582], ["Si", 0.1612, 0.8298, 0.5635], ["Si", 0.9993, 0.0002, 0.5621], ["Si", 0.1688, 0.3427, 0.562], ["Si", 0.3342, 0.6695, 0.5639], ["Si", 0.3332, 0.1713, 0.563], ["Si", 0.5003, 0.5053, 0.563], ["Si", 0.6733, 0.8359, 0.5632], ["Si", 0.4981, 0.9988, 0.5642], ["Si", 0.6657, 0.3309, 0.5639], ["Si", 0.8313, 0.6623, 0.5618], ["Si", 0.8359, 0.1664, 0.5629], ["C", 0.1658, 0.6676, 0.5494], ["C", 0.3303, 0.9995, 0.5509], ["C", 0.1668, 0.1709, 0.55], ["C", 0.335, 0.5046, 0.5491], ["C", 0.5029, 0.8354, 0.5505], ["C", 0.501, 0.3358, 0.5503], ["C", 0.6678, 0.6677, 0.5493], ["C", 0.8351, 0.0017, 0.549], ["C", 0.6661, 0.165, 0.5505], ["C", 0.8293, 0.4959, 0.5487], ["C", 0.9986, 0.8321, 0.5495], ["C", 0.999, 0.3322, 0.5484], ["Si", 0.1667, 0.667, 0.5106], ["Si", 0.3327, 0.9997, 0.5115], ["Si", 0.1669, 0.1676, 0.511], ["Si", 0.334, 0.5011, 0.5108], ["Si", 0.5008, 0.8339, 0.5115], ["Si", 0.5002, 0.3338, 0.5113], ["Si", 0.6666, 0.667, 0.5108], ["Si", 0.8332, 0.0001, 0.5107], ["Si", 0.6662, 0.1659, 0.5114], ["Si", 0.8321, 0.4988, 0.5102], ["Si", 0.9999, 0.8332, 0.5108], ["Si", 0.9997, 0.3329, 0.51], ["C", 0.1667, 0.5, 0.4979], ["C", 0.3333, 0.8333, 0.4979], ["C", 0.1667, 1.0, 0.4979], ["C", 0.3333, 0.3333, 0.4979], ["C", 0.5, 0.6667, 0.4979], ["C", 0.5, 0.1667, 0.4979], ["C", 0.6667, 0.5, 0.4979], ["C", 0.8333, 0.8333, 0.4979], ["C", 0.6667, 1.0, 0.4979], ["C", 0.8333, 0.3333, 0.4979], ["C", 0.0, 0.6667, 0.4979], ["C", 0.0, 0.1667, 0.4979], ["Si", 0.1667, 0.5, 0.459], ["Si", 0.3333, 0.8333, 0.459], ["Si", 0.1667, 1.0, 0.459], ["Si", 0.3333, 0.3333, 0.459], ["Si", 0.5, 0.6667, 0.459], ["Si", 0.5, 0.1667, 0.459], ["Si", 0.6667, 0.5, 0.459], ["Si", 0.8333, 0.8333, 0.459], ["Si", 0.6667, 1.0, 0.459], ["Si", 0.8333, 0.3333, 0.459], ["Si", 0.0, 0.6667, 0.459], ["Si", 0.0, 0.1667, 0.459], ["C", 0.1667, 0.6667, 0.4461], ["C", 0.3333, 0.0, 0.4461], ["C", 0.1667, 0.1667, 0.4461], ["C", 0.3333, 0.5, 0.4461], ["C", 0.5, 0.8333, 0.4461], ["C", 0.5, 0.3333, 0.4461], ["C", 0.6667, 0.6667, 0.4461], ["C", 0.8333, 0.0, 0.4461], ["C", 0.6667, 0.1667, 0.4461], ["C", 0.8333, 0.5, 0.4461], ["C", 0.0, 0.8333, 0.4461], ["C", 0.0, 0.3333, 0.4461], ["Si", 0.1667, 0.6667, 0.4073], ["Si", 0.3333, 0.0, 0.4073], ["Si", 0.1667, 0.1667, 0.4073], ["Si", 0.3333, 0.5, 0.4073], ["Si", 0.5, 0.8333, 0.4073], ["Si", 0.5, 0.3333, 0.4073], ["Si", 0.6667, 0.6667, 0.4073], ["Si", 0.8333, 0.0, 0.4073], ["Si", 0.6667, 0.1667, 0.4073], ["Si", 0.8333, 0.5, 0.4073], ["Si", 0.0, 0.8333, 0.4073], ["Si", 0.0, 0.3333, 0.4073], ["C", 1.0, 0.5, 0.3945], ["C", 0.1667, 0.8333, 0.3945], ["C", 0.0, 0.0, 0.3945], ["C", 0.1667, 0.3333, 0.3945], ["C", 0.3333, 0.6667, 0.3945], ["C", 0.3333, 0.1667, 0.3945], ["C", 0.5, 0.5, 0.3945], ["C", 0.6667, 0.8333, 0.3945], ["C", 0.5, 1.0, 0.3945], ["C", 0.6667, 0.3333, 0.3945], ["C", 0.8333, 0.6667, 0.3945], ["C", 0.8333, 0.1667, 0.3945], ["Si", 1.0, 0.5, 0.3557], ["Si", 0.1667, 0.8333, 0.3557], ["Si", 0.0, 0.0, 0.3557], ["Si", 0.1667, 0.3333, 0.3557], ["Si", 0.3333, 0.6667, 0.3557], ["Si", 0.3333, 0.1667, 0.3557], ["Si", 0.5, 0.5, 0.3557], ["Si", 0.6667, 0.8333, 0.3557], ["Si", 0.5, 1.0, 0.3557], ["Si", 0.6667, 0.3333, 0.3557], ["Si", 0.8333, 0.6667, 0.3557], ["Si", 0.8333, 0.1667, 0.3557], ["C", 0.1667, 0.6667, 0.3427], ["C", 0.3333, 0.0, 0.3427], ["C", 0.1667, 0.1667, 0.3427], ["C", 0.3333, 0.5, 0.3427], ["C", 0.5, 0.8333, 0.3427], ["C", 0.5, 0.3333, 0.3427], ["C", 0.6667, 0.6667, 0.3427], ["C", 0.8333, 0.0, 0.3427], ["C", 0.6667, 0.1667, 0.3427], ["C", 0.8333, 0.5, 0.3427], ["C", 0.0, 0.8333, 0.3427], ["C", 0.0, 0.3333, 0.3427], ["H", 0.1667, 0.6667, 0.3208], ["H", 0.3333, 0.0, 0.3208], ["H", 0.1667, 0.1667, 0.3208], ["H", 0.3333, 0.5, 0.3208], ["H", 0.5, 0.8333, 0.3208], ["H", 0.5, 0.3333, 0.3208], ["H", 0.6667, 0.6667, 0.3208], ["H", 0.8333, 0.0, 0.3208], ["H", 0.6667, 0.1667, 0.3208], ["H", 0.8333, 0.5, 0.3208], ["H", 0.0, 0.8333, 0.3208], ["H", 0.0, 0.3333, 0.3208], ["Si", 0.0013, 0.498, 0.9982], ["Si", 0.1672, 0.8341, 0.9995], ["Si", 0.9999, 0.0, 0.0111], ["Si", 0.1667, 0.3256, 0.9969], ["Si", 0.334, 0.6676, 0.9978], ["Si", 0.3329, 0.1603, 0.0012], ["Si", 0.5007, 0.5018, 0.0001], ["Si", 0.6692, 0.8357, 0.0006], ["Si", 0.5004, 0.9989, 0.9992], ["Si", 0.6646, 0.3326, 0.9968], ["Si", 0.8331, 0.6704, 0.9993], ["Si", 0.8366, 0.17, 0.9988], ["C", 0.1674, 0.6668, 0.0115], ["C", 0.3341, 0.9962, 0.0135], ["C", 0.169, 0.1658, 0.0144], ["C", 0.331, 0.4985, 0.0113], ["C", 0.5002, 0.8325, 0.0125], ["C", 0.4988, 0.3327, 0.0122], ["C", 0.6673, 0.668, 0.0132], ["C", 0.8333, 0.0026, 0.0135], ["C", 0.6678, 0.1671, 0.0119], ["C", 0.8335, 0.501, 0.0112], ["C", 0.0008, 0.8322, 0.0139], ["C", 0.0032, 0.3328, 0.0119], ["Si", 0.1672, 0.6665, 0.0509], ["Si", 0.334, 0.9991, 0.0518], ["Si", 0.1682, 0.1681, 0.0529], ["Si", 0.3323, 0.4999, 0.0508], ["Si", 0.4993, 0.8327, 0.0513], ["Si", 0.5005, 0.3334, 0.0512], ["Si", 0.6662, 0.6661, 0.0517], ["Si", 0.8322, 0.0009, 0.0528], ["Si", 0.6671, 0.1675, 0.0509], ["Si", 0.8329, 0.4994, 0.0506], ["Si", 0.0003, 0.8318, 0.0529], ["Si", 0.0007, 0.3339, 0.0509], ["C", 0.1667, 0.5, 0.0645], ["C", 0.3333, 0.8333, 0.0645], ["C", 0.1667, 1.0, 0.0645], ["C", 0.3333, 0.3333, 0.0645], ["C", 0.5, 0.6667, 0.0645], ["C", 0.5, 0.1667, 0.0645], ["C", 0.6667, 0.5, 0.0645], ["C", 0.8333, 0.8333, 0.0645], ["C", 0.6667, 1.0, 0.0645], ["C", 0.8333, 0.3333, 0.0645], ["C", 0.0, 0.6667, 0.0645], ["C", 0.0, 0.1667, 0.0645], ["Si", 0.1667, 0.5, 0.1033], ["Si", 0.3333, 0.8333, 0.1033], ["Si", 0.1667, 1.0, 0.1033], ["Si", 0.3333, 0.3333, 0.1033], ["Si", 0.5, 0.6667, 0.1033], ["Si", 0.5, 0.1667, 0.1033], ["Si", 0.6667, 0.5, 0.1033], ["Si", 0.8333, 0.8333, 0.1033], ["Si", 0.6667, 1.0, 0.1033], ["Si", 0.8333, 0.3333, 0.1033], ["Si", 0.0, 0.6667, 0.1033], ["Si", 0.0, 0.1667, 0.1033], ["C", 0.1667, 0.6667, 0.1163], ["C", 0.3333, 0.0, 0.1163], ["C", 0.1667, 0.1667, 0.1163], ["C", 0.3333, 0.5, 0.1163], ["C", 0.5, 0.8333, 0.1163], ["C", 0.5, 0.3333, 0.1163], ["C", 0.6667, 0.6667, 0.1163], ["C", 0.8333, 0.0, 0.1163], ["C", 0.6667, 0.1667, 0.1163], ["C", 0.8333, 0.5, 0.1163], ["C", 0.0, 0.8333, 0.1163], ["C", 0.0, 0.3333, 0.1163], ["Si", 0.1667, 0.6667, 0.155], ["Si", 0.3333, 0.0, 0.155], ["Si", 0.1667, 0.1667, 0.155], ["Si", 0.3333, 0.5, 0.155], ["Si", 0.5, 0.8333, 0.155], ["Si", 0.5, 0.3333, 0.155], ["Si", 0.6667, 0.6667, 0.155], ["Si", 0.8333, 0.0, 0.155], ["Si", 0.6667, 0.1667, 0.155], ["Si", 0.8333, 0.5, 0.155], ["Si", 0.0, 0.8333, 0.155], ["Si", 0.0, 0.3333, 0.155], ["C", 1.0, 0.5, 0.1678], ["C", 0.1667, 0.8333, 0.1678], ["C", 0.0, 0.0, 0.1678], ["C", 0.1667, 0.3333, 0.1678], ["C", 0.3333, 0.6667, 0.1678], ["C", 0.3333, 0.1667, 0.1678], ["C", 0.5, 0.5, 0.1678], ["C", 0.6667, 0.8333, 0.1678], ["C", 0.5, 1.0, 0.1678], ["C", 0.6667, 0.3333, 0.1678], ["C", 0.8333, 0.6667, 0.1678], ["C", 0.8333, 0.1667, 0.1678], ["Si", 1.0, 0.5, 0.2067], ["Si", 0.1667, 0.8333, 0.2067], ["Si", 0.0, 0.0, 0.2067], ["Si", 0.1667, 0.3333, 0.2067], ["Si", 0.3333, 0.6667, 0.2067], ["Si", 0.3333, 0.1667, 0.2067], ["Si", 0.5, 0.5, 0.2067], ["Si", 0.6667, 0.8333, 0.2067], ["Si", 0.5, 1.0, 0.2067], ["Si", 0.6667, 0.3333, 0.2067], ["Si", 0.8333, 0.6667, 0.2067], ["Si", 0.8333, 0.1667, 0.2067], ["C", 0.1667, 0.6667, 0.2196], ["C", 0.3333, 0.0, 0.2196], ["C", 0.1667, 0.1667, 0.2196], ["C", 0.3333, 0.5, 0.2196], ["C", 0.5, 0.8333, 0.2196], ["C", 0.5, 0.3333, 0.2196], ["C", 0.6667, 0.6667, 0.2196], ["C", 0.8333, 0.0, 0.2196], ["C", 0.6667, 0.1667, 0.2196], ["C", 0.8333, 0.5, 0.2196], ["C", 0.0, 0.8333, 0.2196], ["C", 0.0, 0.3333, 0.2196], ["H", 0.1667, 0.6667, 0.2416], ["H", 0.3333, 0.0, 0.2416], ["H", 0.1667, 0.1667, 0.2416], ["H", 0.3333, 0.5, 0.2416], ["H", 0.5, 0.8333, 0.2416], ["H", 0.5, 0.3333, 0.2416], ["H", 0.6667, 0.6667, 0.2416], ["H", 0.8333, 0.0, 0.2416], ["H", 0.6667, 0.1667, 0.2416], ["H", 0.8333, 0.5, 0.2416], ["H", 0.0, 0.8333, 0.2416], ["H", 0.0, 0.3333, 0.2416], ["La", 0.3347, 0.8178, 0.7482], ["O", 0.9981, 0.997, 0.5953], ["O", 0.6403, 0.3105, 0.7695], ["La", 0.1622, 0.8851, 0.8043], ["O", 0.5613, 0.0514, 0.9068], ["La", 0.0714, 0.1936, 0.6256], ["O", 0.9887, 0.0975, 0.9116], ["O", 0.1546, 0.8417, 0.9663], ["O", 0.605, 0.738, 0.9091], ["O", 0.2988, 0.3068, 0.6509], ["O", 0.228, 0.9089, 0.8503], ["O", 0.3744, 0.8538, 0.7961], ["La", 0.4204, 0.314, 0.9366], ["O", 0.0994, 0.6699, 0.9091], ["La", 0.751, 0.6381, 0.6917], ["O", 0.0332, 0.6439, 0.8122], ["O", 0.9238, 0.2727, 0.6552], ["Sc", 0.2113, 0.4566, 0.8654], ["O", 0.6182, 0.7967, 0.852], ["O", 0.4751, 0.2825, 0.8556], ["O", 0.5754, 0.5921, 0.6566], ["La", 0.3396, 0.4779, 0.6838], ["O", 0.6667, 0.3281, 0.5974], ["O", 0.3478, 0.6805, 0.9636], ["O", 0.2651, 0.0047, 0.7213], ["O", 0.8382, 0.1629, 0.9652], ["La", 0.5223, 0.3805, 0.629], ["La", 0.7583, 0.9706, 0.8882], ["La", 0.0418, 0.6531, 0.8633], ["N", 0.3241, 0.6725, 0.5982], ["La", 0.997, 0.4733, 0.6848], ["Sc", 0.6739, 0.163, 0.9442], ["La", 0.9456, 0.2105, 0.8285], ["N", 0.2951, 0.387, 0.897], ["O", 0.3344, 0.1786, 0.597], ["La", 0.7525, 0.1661, 0.7595], ["N", 0.6403, 0.9592, 0.6617], ["La", 0.5134, 0.736, 0.6277], ["N", 0.1272, 0.2616, 0.7011], ["La", 0.0637, 0.3579, 0.9299], ["O", 0.631, 0.4364, 0.9069], ["O", 0.4893, 0.0017, 0.598], ["La", 0.1306, 0.3111, 0.7481], ["O", 0.6825, 0.8484, 0.9674], ["La", 0.6698, 0.266, 0.8779], ["N", 0.8913, 0.5867, 0.6621], ["La", 0.4711, 0.2274, 0.7345], ["La", 0.3039, 0.8716, 0.9303], ["O", 0.2358, 0.0498, 0.9162], ["N", 0.9796, 0.3392, 0.7858], ["O", 0.8898, 0.0727, 0.7414], ["O", 0.4959, 0.9961, 0.9655], ["La", 0.2043, 0.5517, 0.8019], ["La", 0.89, 0.528, 0.7659], ["Sc", 0.3071, 0.0077, 0.619], ["La", 0.2017, 0.0893, 0.6818], ["O", 0.1625, 0.3636, 0.595], ["O", 0.0055, 0.4932, 0.9648], ["La", 0.8587, 0.0839, 0.693], ["La", 0.4598, 0.8902, 0.8423], ["O", 0.3106, 0.1352, 0.9685], ["O", 0.8835, 0.3644, 0.7283], ["N", 0.6547, 0.3279, 0.962], ["Sc", 0.5304, 0.6939, 0.9466], ["O", 0.8089, 0.6408, 0.8594], ["O", 0.8524, 0.172, 0.5961], ["N", 0.1625, 0.2861, 0.9631], ["La", 0.9024, 0.7971, 0.6281], ["O", 0.5481, 0.0292, 0.7294], ["N", 0.7924, 0.6642, 0.7423], ["O", 0.8237, 0.3095, 0.9158], ["N", 0.217, 0.347, 0.8315], ["O", 0.9733, 0.9196, 0.7926], ["O", 0.9285, 0.9082, 0.6919], ["La", 0.8503, 0.5385, 0.9357], ["O", 0.8324, 0.6445, 0.5947], ["La", 0.5572, 0.5513, 0.8773], ["O", 0.9396, 0.01, 0.8539], ["La", 0.1184, 0.5868, 0.62], ["O", 0.5752, 0.5706, 0.804], ["N", 0.3128, 0.5841, 0.7538], ["La", 0.7901, 0.78, 0.8255], ["O", 0.5127, 0.4454, 0.7131], ["O", 0.6938, 0.8389, 0.5963], ["O", 0.5006, 0.5165, 0.5962], ["La", 0.6895, 0.1547, 0.6299], ["La", 0.4217, 0.3332, 0.8128], ["O", 0.8458, 0.6995, 0.9666], ["La", 0.9824, 0.8983, 0.7432], ["N", 0.4356, 0.0952, 0.6535], ["La", 0.5375, 0.5708, 0.7559], ["O", 0.5083, 0.5172, 0.9662], ["O", 0.1254, 0.9833, 0.6406], ["O", 0.1047, 0.7624, 0.7595], ["N", 0.2537, 0.6374, 0.6636], ["O", 0.3475, 0.3023, 0.7649], ["La", 0.4334, 0.9193, 0.6818], ["O", 0.6992, 0.1002, 0.8501], ["La", 0.0596, 0.0204, 0.9492], ["La", 0.1847, 0.1309, 0.8761], ["O", 0.1504, 0.8179, 0.5978], ["O", 0.9985, 0.3961, 0.8616], ["O", 0.2799, 0.6547, 0.8496]]}, "structure_after_r2scan": {"lattice_angstrom": [[9.228, 5.328, 0.0], [-9.228, 5.328, 0.0], [0.0, 0.0, 48.732]], "sites_fractional": [["Si", 0.9977, 0.4988, 0.5539], ["Si", 0.161, 0.8308, 0.5636], ["Si", 0.9983, 0.9995, 0.5623], ["Si", 0.1698, 0.3418, 0.5619], ["Si", 0.3371, 0.6687, 0.5636], ["Si", 0.3331, 0.1707, 0.5631], ["Si", 0.5008, 0.5044, 0.5629], ["Si", 0.6729, 0.8358, 0.5628], ["Si", 0.4981, 0.9982, 0.5641], ["Si", 0.6646, 0.3296, 0.564], ["Si", 0.8313, 0.6636, 0.5618], ["Si", 0.8347, 0.1655, 0.5628], ["C", 0.1666, 0.6675, 0.5498], ["C", 0.3304, 0.9993, 0.551], ["C", 0.1664, 0.1701, 0.5502], ["C", 0.3353, 0.5032, 0.549], ["C", 0.5027, 0.8352, 0.5502], ["C", 0.501, 0.3352, 0.5503], ["C", 0.6677, 0.6673, 0.5492], ["C", 0.8351, 0.0018, 0.5489], ["C", 0.666, 0.1649, 0.5505], ["C", 0.8294, 0.4962, 0.5489], ["C", 0.9986, 0.8322, 0.5495], ["C", 0.9994, 0.3327, 0.5485], ["Si", 0.1673, 0.6674, 0.5101], ["Si", 0.3326, 1.0, 0.5116], ["Si", 0.1671, 0.1675, 0.5112], ["Si", 0.3345, 0.5008, 0.5108], ["Si", 0.5011, 0.8337, 0.5114], ["Si", 0.4999, 0.3333, 0.5114], ["Si", 0.6667, 0.6671, 0.5109], ["Si", 0.833, 0.9999, 0.5107], ["Si", 0.6658, 0.1654, 0.5114], ["Si", 0.8315, 0.4988, 0.5098], ["Si", 0.9998, 0.8337, 0.5109], ["Si", 0.9996, 0.3323, 0.5096], ["C", 0.1667, 0.5, 0.4979], ["C", 0.3333, 0.8333, 0.4979], ["C", 0.1667, 1.0, 0.4979], ["C", 0.3333, 0.3333, 0.4979], ["C", 0.5, 0.6667, 0.4979], ["C", 0.5, 0.1667, 0.4979], ["C", 0.6667, 0.5, 0.4979], ["C", 0.8333, 0.8333, 0.4979], ["C", 0.6667, 1.0, 0.4979], ["C", 0.8333, 0.3333, 0.4979], ["C", 0.0, 0.6667, 0.4979], ["C", 0.0, 0.1667, 0.4979], ["Si", 0.1667, 0.5, 0.459], ["Si", 0.3333, 0.8333, 0.459], ["Si", 0.1667, 1.0, 0.459], ["Si", 0.3333, 0.3333, 0.459], ["Si", 0.5, 0.6667, 0.459], ["Si", 0.5, 0.1667, 0.459], ["Si", 0.6667, 0.5, 0.459], ["Si", 0.8333, 0.8333, 0.459], ["Si", 0.6667, 1.0, 0.459], ["Si", 0.8333, 0.3333, 0.459], ["Si", 0.0, 0.6667, 0.459], ["Si", 0.0, 0.1667, 0.459], ["C", 0.1667, 0.6667, 0.4461], ["C", 0.3333, 0.0, 0.4461], ["C", 0.1667, 0.1667, 0.4461], ["C", 0.3333, 0.5, 0.4461], ["C", 0.5, 0.8333, 0.4461], ["C", 0.5, 0.3333, 0.4461], ["C", 0.6667, 0.6667, 0.4461], ["C", 0.8333, 0.0, 0.4461], ["C", 0.6667, 0.1667, 0.4461], ["C", 0.8333, 0.5, 0.4461], ["C", 0.0, 0.8333, 0.4461], ["C", 0.0, 0.3333, 0.4461], ["Si", 0.1667, 0.6667, 0.4073], ["Si", 0.3333, 0.0, 0.4073], ["Si", 0.1667, 0.1667, 0.4073], ["Si", 0.3333, 0.5, 0.4073], ["Si", 0.5, 0.8333, 0.4073], ["Si", 0.5, 0.3333, 0.4073], ["Si", 0.6667, 0.6667, 0.4073], ["Si", 0.8333, 0.0, 0.4073], ["Si", 0.6667, 0.1667, 0.4073], ["Si", 0.8333, 0.5, 0.4073], ["Si", 0.0, 0.8333, 0.4073], ["Si", 0.0, 0.3333, 0.4073], ["C", 1.0, 0.5, 0.3945], ["C", 0.1667, 0.8333, 0.3945], ["C", 0.0, 0.0, 0.3945], ["C", 0.1667, 0.3333, 0.3945], ["C", 0.3333, 0.6667, 0.3945], ["C", 0.3333, 0.1667, 0.3945], ["C", 0.5, 0.5, 0.3945], ["C", 0.6667, 0.8333, 0.3945], ["C", 0.5, 1.0, 0.3945], ["C", 0.6667, 0.3333, 0.3945], ["C", 0.8333, 0.6667, 0.3945], ["C", 0.8333, 0.1667, 0.3945], ["Si", 1.0, 0.5, 0.3557], ["Si", 0.1667, 0.8333, 0.3557], ["Si", 0.0, 0.0, 0.3557], ["Si", 0.1667, 0.3333, 0.3557], ["Si", 0.3333, 0.6667, 0.3557], ["Si", 0.3333, 0.1667, 0.3557], ["Si", 0.5, 0.5, 0.3557], ["Si", 0.6667, 0.8333, 0.3557], ["Si", 0.5, 1.0, 0.3557], ["Si", 0.6667, 0.3333, 0.3557], ["Si", 0.8333, 0.6667, 0.3557], ["Si", 0.8333, 0.1667, 0.3557], ["C", 0.1667, 0.6667, 0.3427], ["C", 0.3333, 0.0, 0.3427], ["C", 0.1667, 0.1667, 0.3427], ["C", 0.3333, 0.5, 0.3427], ["C", 0.5, 0.8333, 0.3427], ["C", 0.5, 0.3333, 0.3427], ["C", 0.6667, 0.6667, 0.3427], ["C", 0.8333, 0.0, 0.3427], ["C", 0.6667, 0.1667, 0.3427], ["C", 0.8333, 0.5, 0.3427], ["C", 0.0, 0.8333, 0.3427], ["C", 0.0, 0.3333, 0.3427], ["H", 0.1667, 0.6667, 0.3208], ["H", 0.3333, 0.0, 0.3208], ["H", 0.1667, 0.1667, 0.3208], ["H", 0.3333, 0.5, 0.3208], ["H", 0.5, 0.8333, 0.3208], ["H", 0.5, 0.3333, 0.3208], ["H", 0.6667, 0.6667, 0.3208], ["H", 0.8333, 0.0, 0.3208], ["H", 0.6667, 0.1667, 0.3208], ["H", 0.8333, 0.5, 0.3208], ["H", 0.0, 0.8333, 0.3208], ["H", 0.0, 0.3333, 0.3208], ["Si", 0.0009, 0.4978, 0.9982], ["Si", 0.167, 0.8337, 0.9998], ["Si", 0.9992, 0.9994, 0.0113], ["Si", 0.1662, 0.3259, 0.9971], ["Si", 0.3337, 0.6675, 0.998], ["Si", 0.332, 0.1592, 0.0013], ["Si", 0.5001, 0.5019, 0.0002], ["Si", 0.6683, 0.8349, 0.0008], ["Si", 0.4996, 0.998, 0.9994], ["Si", 0.6636, 0.3319, 0.9969], ["Si", 0.8325, 0.6705, 0.9993], ["Si", 0.8359, 0.1698, 0.999], ["C", 0.1668, 0.6663, 0.0116], ["C", 0.334, 0.996, 0.0137], ["C", 0.1679, 0.1651, 0.0143], ["C", 0.3308, 0.4985, 0.0114], ["C", 0.4999, 0.8322, 0.0127], ["C", 0.498, 0.3326, 0.0121], ["C", 0.6669, 0.6675, 0.0133], ["C", 0.833, 0.0022, 0.0136], ["C", 0.6671, 0.1665, 0.0119], ["C", 0.8332, 0.5008, 0.0111], ["C", 0.0002, 0.8321, 0.0139], ["C", 0.0025, 0.3327, 0.012], ["Si", 0.1674, 0.6665, 0.0508], ["Si", 0.3342, 0.9989, 0.0518], ["Si", 0.1679, 0.1679, 0.053], ["Si", 0.332, 0.5, 0.0507], ["Si", 0.499, 0.8324, 0.0513], ["Si", 0.5004, 0.3333, 0.0511], ["Si", 0.6659, 0.6658, 0.0516], ["Si", 0.8318, 0.0007, 0.0529], ["Si", 0.6669, 0.1675, 0.0508], ["Si", 0.8325, 0.4993, 0.0504], ["Si", 0.0002, 0.8317, 0.0529], ["Si", 0.0006, 0.334, 0.0508], ["C", 0.1667, 0.5, 0.0645], ["C", 0.3333, 0.8333, 0.0645], ["C", 0.1667, 1.0, 0.0645], ["C", 0.3333, 0.3333, 0.0645], ["C", 0.5, 0.6667, 0.0645], ["C", 0.5, 0.1667, 0.0645], ["C", 0.6667, 0.5, 0.0645], ["C", 0.8333, 0.8333, 0.0645], ["C", 0.6667, 1.0, 0.0645], ["C", 0.8333, 0.3333, 0.0645], ["C", 0.0, 0.6667, 0.0645], ["C", 0.0, 0.1667, 0.0645], ["Si", 0.1667, 0.5, 0.1033], ["Si", 0.3333, 0.8333, 0.1033], ["Si", 0.1667, 1.0, 0.1033], ["Si", 0.3333, 0.3333, 0.1033], ["Si", 0.5, 0.6667, 0.1033], ["Si", 0.5, 0.1667, 0.1033], ["Si", 0.6667, 0.5, 0.1033], ["Si", 0.8333, 0.8333, 0.1033], ["Si", 0.6667, 1.0, 0.1033], ["Si", 0.8333, 0.3333, 0.1033], ["Si", 0.0, 0.6667, 0.1033], ["Si", 0.0, 0.1667, 0.1033], ["C", 0.1667, 0.6667, 0.1163], ["C", 0.3333, 0.0, 0.1163], ["C", 0.1667, 0.1667, 0.1163], ["C", 0.3333, 0.5, 0.1163], ["C", 0.5, 0.8333, 0.1163], ["C", 0.5, 0.3333, 0.1163], ["C", 0.6667, 0.6667, 0.1163], ["C", 0.8333, 0.0, 0.1163], ["C", 0.6667, 0.1667, 0.1163], ["C", 0.8333, 0.5, 0.1163], ["C", 0.0, 0.8333, 0.1163], ["C", 0.0, 0.3333, 0.1163], ["Si", 0.1667, 0.6667, 0.155], ["Si", 0.3333, 0.0, 0.155], ["Si", 0.1667, 0.1667, 0.155], ["Si", 0.3333, 0.5, 0.155], ["Si", 0.5, 0.8333, 0.155], ["Si", 0.5, 0.3333, 0.155], ["Si", 0.6667, 0.6667, 0.155], ["Si", 0.8333, 0.0, 0.155], ["Si", 0.6667, 0.1667, 0.155], ["Si", 0.8333, 0.5, 0.155], ["Si", 0.0, 0.8333, 0.155], ["Si", 0.0, 0.3333, 0.155], ["C", 1.0, 0.5, 0.1678], ["C", 0.1667, 0.8333, 0.1678], ["C", 0.0, 0.0, 0.1678], ["C", 0.1667, 0.3333, 0.1678], ["C", 0.3333, 0.6667, 0.1678], ["C", 0.3333, 0.1667, 0.1678], ["C", 0.5, 0.5, 0.1678], ["C", 0.6667, 0.8333, 0.1678], ["C", 0.5, 1.0, 0.1678], ["C", 0.6667, 0.3333, 0.1678], ["C", 0.8333, 0.6667, 0.1678], ["C", 0.8333, 0.1667, 0.1678], ["Si", 1.0, 0.5, 0.2067], ["Si", 0.1667, 0.8333, 0.2067], ["Si", 0.0, 0.0, 0.2067], ["Si", 0.1667, 0.3333, 0.2067], ["Si", 0.3333, 0.6667, 0.2067], ["Si", 0.3333, 0.1667, 0.2067], ["Si", 0.5, 0.5, 0.2067], ["Si", 0.6667, 0.8333, 0.2067], ["Si", 0.5, 1.0, 0.2067], ["Si", 0.6667, 0.3333, 0.2067], ["Si", 0.8333, 0.6667, 0.2067], ["Si", 0.8333, 0.1667, 0.2067], ["C", 0.1667, 0.6667, 0.2196], ["C", 0.3333, 0.0, 0.2196], ["C", 0.1667, 0.1667, 0.2196], ["C", 0.3333, 0.5, 0.2196], ["C", 0.5, 0.8333, 0.2196], ["C", 0.5, 0.3333, 0.2196], ["C", 0.6667, 0.6667, 0.2196], ["C", 0.8333, 0.0, 0.2196], ["C", 0.6667, 0.1667, 0.2196], ["C", 0.8333, 0.5, 0.2196], ["C", 0.0, 0.8333, 0.2196], ["C", 0.0, 0.3333, 0.2196], ["H", 0.1667, 0.6667, 0.2416], ["H", 0.3333, 0.0, 0.2416], ["H", 0.1667, 0.1667, 0.2416], ["H", 0.3333, 0.5, 0.2416], ["H", 0.5, 0.8333, 0.2416], ["H", 0.5, 0.3333, 0.2416], ["H", 0.6667, 0.6667, 0.2416], ["H", 0.8333, 0.0, 0.2416], ["H", 0.6667, 0.1667, 0.2416], ["H", 0.8333, 0.5, 0.2416], ["H", 0.0, 0.8333, 0.2416], ["H", 0.0, 0.3333, 0.2416], ["La", 0.3353, 0.8266, 0.7493], ["O", 0.9974, 0.9953, 0.5955], ["O", 0.6372, 0.3191, 0.7695], ["La", 0.1581, 0.8895, 0.8056], ["O", 0.555, 0.0463, 0.907], ["La", 0.0677, 0.1891, 0.6253], ["O", 0.9835, 0.0914, 0.9124], ["O", 0.1529, 0.841, 0.9666], ["O", 0.608, 0.7379, 0.9096], ["O", 0.2925, 0.3041, 0.6509], ["O", 0.2167, 0.9045, 0.8516], ["O", 0.3731, 0.8649, 0.7972], ["La", 0.4175, 0.3133, 0.9372], ["O", 0.0918, 0.6667, 0.9097], ["La", 0.7403, 0.649, 0.6922], ["O", 0.0264, 0.6486, 0.8123], ["O", 0.9249, 0.2779, 0.6553], ["Sc", 0.2084, 0.4527, 0.8652], ["O", 0.614, 0.7922, 0.8524], ["O", 0.4631, 0.2672, 0.8556], ["O", 0.564, 0.589, 0.6568], ["La", 0.329, 0.474, 0.6834], ["O", 0.6664, 0.3274, 0.5974], ["O", 0.3477, 0.6801, 0.9638], ["O", 0.2715, 0.0103, 0.7212], ["O", 0.836, 0.1617, 0.9655], ["La", 0.5209, 0.3807, 0.6294], ["La", 0.758, 0.9692, 0.8882], ["La", 0.0361, 0.648, 0.8638], ["N", 0.3263, 0.6716, 0.5978], ["La", 0.9864, 0.4817, 0.6843], ["Sc", 0.6717, 0.1603, 0.9443], ["La", 0.9448, 0.2053, 0.8283], ["N", 0.2935, 0.3873, 0.8972], ["O", 0.3336, 0.1764, 0.5971], ["La", 0.7534, 0.176, 0.76], ["N", 0.6403, 0.959, 0.6621], ["La", 0.5176, 0.7409, 0.6276], ["N", 0.1277, 0.255, 0.7024], ["La", 0.0604, 0.3527, 0.9301], ["O", 0.6268, 0.4328, 0.9069], ["O", 0.4896, 0.9995, 0.5978], ["La", 0.1311, 0.3137, 0.749], ["O", 0.6814, 0.8481, 0.9677], ["La", 0.664, 0.2614, 0.8781], ["N", 0.8746, 0.5887, 0.6631], ["La", 0.4729, 0.2366, 0.734], ["La", 0.3013, 0.8684, 0.9307], ["O", 0.2308, 0.0451, 0.9167], ["N", 0.9765, 0.3431, 0.7864], ["O", 0.8847, 0.0755, 0.7422], ["O", 0.4949, 0.9946, 0.9658], ["La", 0.1963, 0.5522, 0.8023], ["La", 0.887, 0.5371, 0.7663], ["Sc", 0.3099, 0.0065, 0.619], ["La", 0.1975, 0.0875, 0.6824], ["O", 0.1602, 0.3616, 0.595], ["O", 0.004, 0.4914, 0.9648], ["La", 0.8566, 0.0894, 0.694], ["La", 0.455, 0.8886, 0.8437], ["O", 0.3086, 0.133, 0.9686], ["O", 0.8796, 0.3719, 0.7279], ["N", 0.6531, 0.3258, 0.962], ["Sc", 0.5309, 0.6947, 0.9469], ["O", 0.8028, 0.6325, 0.8592], ["O", 0.8548, 0.1755, 0.5959], ["N", 0.1635, 0.2865, 0.9632], ["La", 0.9114, 0.7886, 0.6289], ["O", 0.5527, 0.0336, 0.7291], ["N", 0.7886, 0.6736, 0.7426], ["O", 0.8195, 0.305, 0.9159], ["N", 0.2142, 0.3449, 0.831], ["O", 0.9689, 0.9258, 0.793], ["O", 0.927, 0.915, 0.6915], ["La", 0.8468, 0.5348, 0.9361], ["O", 0.8321, 0.6415, 0.5945], ["La", 0.5524, 0.5496, 0.8778], ["O", 0.94, 0.006, 0.8543], ["La", 0.125, 0.5783, 0.6195], ["O", 0.5724, 0.57, 0.8044], ["N", 0.3103, 0.5891, 0.7538], ["La", 0.7876, 0.7754, 0.8261], ["O", 0.5061, 0.4527, 0.713], ["O", 0.692, 0.8405, 0.5959], ["O", 0.5005, 0.5152, 0.5961], ["La", 0.6896, 0.1546, 0.6298], ["La", 0.4214, 0.3327, 0.813], ["O", 0.8461, 0.701, 0.9665], ["La", 0.9796, 0.9055, 0.7442], ["N", 0.4444, 0.101, 0.6529], ["La", 0.5342, 0.5744, 0.7568], ["O", 0.5085, 0.5186, 0.9663], ["O", 0.1305, 0.9801, 0.641], ["O", 0.1034, 0.7706, 0.7598], ["N", 0.2472, 0.6384, 0.6616], ["O", 0.3458, 0.3045, 0.7652], ["La", 0.4363, 0.9267, 0.6823], ["O", 0.6971, 0.0971, 0.8502], ["La", 0.0579, 0.0168, 0.9496], ["La", 0.1853, 0.1231, 0.876], ["O", 0.1505, 0.8167, 0.5977], ["O", 0.9965, 0.3918, 0.8613], ["O", 0.2744, 0.6521, 0.8499]]}, "definitions": "The barrier for holes is the channel's valence edge less the insulator's, and that for electrons is the insulator's conduction edge less the channel's. By our own rule, the glass's valence edge passes over one filled level for every 20 anions, which in oxides usually puts it 0.2 to 0.7 eV under the highest, and with nitrogen can put it further. Its conduction edge passes over up to as many empty levels that are spread over fewer than ten atoms.", "run_times": ["r²SCAN and HSE06 on the channel's crystal (8 atoms): 8 s on 16 vCPUs (Intel Xeon).", "melt, quench and vibrations of the glass with PET-MAD, 6 runs (92 atoms): 1,493 to 1,580 s each on 4 vCPUs (AMD EPYC).", "r²SCAN relaxation of the glass in the DFT code, 6 runs (92 atoms): 249 to 747 s each on 16 vCPUs (AMD EPYC, Intel Xeon).", "levels of the glass in the DFT code, once with HSE06 and twice with dielectric-dependent PBE0, 6 runs (92 atoms): 270 to 1,005 s each on 16 vCPUs (AMD EPYC, Intel Xeon).", "melt and quench of the insulator on the channel with PET-MAD, 10 runs (271 atoms): 1,049 to 1,823 s each on 16 vCPUs (AMD EPYC).", "r²SCAN relaxation of the stack in the DFT code, 10 runs (367 atoms): 243 to 1,131 s each on 16 vCPUs (AMD EPYC, Intel Xeon)."]}